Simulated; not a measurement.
{"formula": "SbS", "space_group": "P-3m1", "property": "surface energy and work function", "of": {"face": "(0 0 0 1)", "termination": "S, with Sb at 1.39 Å, S at 3.18 Å, Sb at 4.93 Å, S at 6.35 Å and Sb at 9.20 Å beneath it as cut"}, "method": {"name": "r²SCAN+rVV10 on a slab", "program": "dft", "known_error": "In our r²SCAN tests, work functions were 0.2 eV too low on average and up to 0.7 (37 faces of 16 crystals), and five elements' mean surface energies within 21% of measurement; compounds' are untested."}, "notes": ["The surface stress is rough: in our test on one face of a metal, it went from 0.8 to 1.9 N/m with the mesh and the thickness.", "Layers, chains or molecules can stay where the learned potential left them, with forces under the limit, so the outer atoms' moves are unsure.", "The cut breaks no bond between nearest neighbours.", "The slab is bare and stoichiometric. A learned potential (PET-OMat) chose its cut and starting positions, from which r²SCAN+rVV10 relaxed it. A reconstruction may have been missed, and no other thickness was tried.", "The values leave out spin–orbit coupling."], "caution": "The crystal's structure or ground state is in some doubt; see the notes after the results.", "values": {"surface_energy_J_per_m2": 0.15, "cleavage_energy_meV_per_A2": 18.5, "work_function_eV": 5.11, "tensile_surface_stress_averaged_over_directions_N_per_m": 0.1, "outer_atoms_move_out_from_slab_middle_A": {"S": 0.0}}, "structure": {"cell": {"a": 3.955, "c": 22.839}, "sites": [["Sb", "2c", 0, 0, 0.1216], ["Sb", "2d", "1/3", "2/3", 0.2769], ["Sb", "2d", "1/3", "2/3", 0.5365], ["S", "2c", 0, 0, 0.3389], ["S", "2d", "1/3", "2/3", 0.0609], ["S", "2d", "1/3", "2/3", 0.8001]], "relaxed_in": "r²SCAN+rVV10", "starting_structure": "a guess, made by putting other elements into another crystal's structure, and relaxing or resizing it with learned potentials", "slab": {"atoms": 12, "thickness_A": 22.8, "surface_cell": {"a": 3.96, "b": 3.96, "gamma": 120.0}}}, "ground_state": {"method": "r²SCAN+rVV10", "program": "dft", "energy_above_hull_meV_per_atom": 79, "magnetic_order": "none"}, "notes_on_the_results": {"notes": ["The remaining notes are on the crystal's structure and ground state.", "The crystal's relaxation moved far from the starting structure.", "Another structure of this formula, one built by analogy with a form of AsS, in space group C2/c, made of separate Sb₄S₄ molecules, lies 52 meV per atom below the crystal.", "The ground state's bands, in r²SCAN+rVV10, touch or overlap only slightly, and that functional can close a real gap."]}, "run_times": {"this_property": ["The learned potential PET-OMat, first guess at the structure, which DFT may not use (12 atoms): 10 s on 4 vCPUs (AMD EPYC).", "The learned potential PET-OMat, screening and relaxations of candidate slabs (at most 112 atoms, 14 faces): 7.9 min on 16 vCPUs (AMD EPYC).", "r²SCAN+rVV10 relaxation in a fixed cell (12 atoms, 100 k-points, cell with vacuum, 4 steps): 9 s on 16 vCPUs (AMD EPYC).", "r²SCAN+rVV10 single point, 2 runs (12 atoms): 6 s (196 k-points, cell with vacuum) and 9 s (588 k-points) on 16 vCPUs (AMD EPYC).", "Together these used 2.2 vCPU-hours."]}}